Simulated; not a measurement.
{"formula": "K2TiMo3O12", "space_group": "R-3m", "property": "spin–orbit splittings at the band edges", "method": {"name": "r²SCAN with spin–orbit coupling", "program": "dft", "known_error": "In our tests on 11 semiconductors with no atom heavier than tellurium, r²SCAN's split-off energies were typically 5% under the measured ones (in Carrier and Wei, arXiv:cond-mat/0403409), while its gaps are usually too narrow, and its spin splittings have had only one test against measurement (Sakano et al., arXiv:1205.3005)."}, "notes": ["The bands, and so the gap, were made self-consistent with spin–orbit coupling, with no atom moved.", "The crystal has an inversion, which with time reversal keeps every level twofold, so no band's spins are split.", "Coordinates of k are in the reciprocal axes of the conventional cell.", "The remaining notes are on the crystal's structure and ground state.", "The gap in r²SCAN is typically 20 to 30% too narrow, by our tests."], "values": {"r²SCAN_gap_without_the_coupling_eV": 2.27, "r²SCAN_gap_with_the_coupling_eV": 2.23, "valence_top_at": "near k = (0.22, 0.39, 1)", "conduction_bottom_at": "Γ", "valence_spin_splitting_meV": 0, "valence_spin_splitting_coefficient_α_eV_Å": 0, "conduction_spin_splitting_meV": 0, "conduction_spin_splitting_coefficient_α_eV_Å": 0}, "structure": {"cell": {"a": 7.263, "c": 17.538}, "sites": [["K", "6c", 0, 0, 0.3483], ["Ti", "3a", 0, 0, 0], ["Mo", "9d", 0.5, 0, 0.5], ["O", "18h", 0.1223, 0.8777, 0.1888], ["O", "18h", 0.125, 0.875, 0.9354]], "relaxed_in": "r²SCAN", "starting_structure": "a calculated one from the Alexandria database"}, "ground_state": {"method": "r²SCAN", "program": "dft", "energy_above_hull_meV_per_atom": 82, "magnetic_order": "none"}, "notes_on_the_results": {"notes": ["Without the coupling, neither edge is a threefold level that lies clear of the other bands, so no split-off energy is given."]}, "run_times": {"this_property": ["r²SCAN+SOC single point with band energies (18 atoms, 50 k-points, with a search for the band edges over many further k-points): 19 s on 16 vCPUs (Intel Xeon)."]}}